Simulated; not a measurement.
{"material": "amorphous Ti₅₀Zr₃₅Ta₁₅ oxide", "nominal_atomic_percent": {"O": 67.48, "Ta": 4.88, "Ti": 16.26, "Zr": 11.38}, "how_its_cells_were_made": "The learned potential PET-MAD-S 1.6 cooled 6 melts of about 100 atoms (starting temperature 3500 to 4200 K) at 77 to 230 K/ps, with its pressure corrected to DFT's, to 45% of their starting temperature, and then to 300 K in a few ps. VASP, in r²SCAN+rVV10 without spin, then relaxed each glass's atoms and volume at 0 K. Springs kept the hot anions from pairing. So fast a quench leaves more disorder than a real glass has, and the composition may really crystallise or unmix.", "cell": "Number 3 of 6. One cell's values scatter about the glass's.", "atoms_in_the_cell": {"O": 66, "Ta": 4, "Ti": 17, "Zr": 11}, "structure": {"method": "A learned potential's quench, last relaxed in r²SCAN+rVV10 by our DFT code.", "cubic_cell_side_angstrom": 10.481, "positions_angstrom": {"O": [[7.16, 4.51, 4.08], [5.54, 1.0, 7.05], [3.61, 4.71, 1.11], [5.41, 3.45, 6.12], [9.55, 1.52, 9.13], [8.64, 3.69, 9.98], [10.11, 5.13, 8.16], [3.96, 8.13, 2.58], [2.82, 1.93, 9.89], [8.56, 0.98, 3.37], [6.07, 4.5, 0.19], [0.79, 3.15, 9.07], [10.23, 10.4, 6.07], [5.81, 8.04, 4.23], [8.14, 5.17, 1.8], [7.95, 6.25, 9.31], [8.07, 3.93, 7.23], [1.85, 5.94, 6.81], [5.07, 5.43, 8.63], [9.73, 3.34, 3.64], [5.46, 8.04, 7.69], [2.63, 5.26, 9.13], [2.4, 8.32, 7.97], [7.39, 0.7, 10.4], [8.5, 6.85, 4.02], [0.9, 1.54, 4.2], [2.37, 9.92, 0.09], [7.72, 8.94, 2.01], [7.2, 2.79, 1.87], [6.69, 8.62, 10.04], [1.94, 7.22, 1.22], [5.12, 2.21, 0.41], [10.34, 6.08, 2.49], [5.99, 6.79, 1.56], [4.39, 10.37, 9.05], [8.64, 9.21, 4.4], [0.54, 8.01, 4.78], [9.87, 10.47, 0.92], [4.9, 5.53, 3.73], [7.08, 1.75, 5.11], [9.22, 7.22, 6.74], [2.68, 3.22, 5.18], [4.82, 9.69, 1.07], [3.25, 3.28, 7.78], [0.77, 10.34, 8.75], [2.37, 6.28, 3.63], [0.76, 4.85, 0.52], [5.0, 2.84, 3.25], [5.97, 0.09, 3.16], [7.37, 9.72, 6.43], [6.21, 2.8, 8.73], [4.07, 7.48, 9.95], [2.95, 1.28, 1.96], [0.35, 3.11, 6.59], [0.55, 9.83, 3.12], [4.36, 6.26, 5.97], [2.47, 0.42, 6.9], [8.51, 1.49, 7.05], [3.02, 8.65, 5.2], [8.59, 9.42, 8.75], [9.46, 7.74, 0.62], [1.86, 3.78, 3.0], [3.37, 0.88, 4.56], [0.28, 2.26, 1.45], [6.99, 6.07, 6.31], [10.39, 5.2, 5.02]], "Ta": [[8.44, 9.39, 0.28], [3.81, 7.22, 4.29], [1.97, 5.36, 1.85], [7.14, 2.58, 10.43]], "Ti": [[5.78, 5.04, 5.32], [8.44, 5.74, 7.64], [9.61, 3.09, 8.06], [9.68, 0.09, 7.89], [8.45, 0.34, 5.27], [2.64, 9.95, 8.52], [6.61, 1.72, 3.32], [3.95, 0.82, 0.48], [1.68, 4.32, 7.94], [10.25, 1.11, 2.7], [5.82, 8.86, 2.43], [0.79, 3.4, 4.76], [3.2, 2.37, 3.38], [9.0, 5.02, 3.51], [3.23, 8.39, 0.79], [0.37, 6.67, 5.94], [6.76, 2.41, 6.94]], "Zr": [[0.86, 1.41, 10.27], [1.57, 10.07, 4.95], [6.19, 9.7, 8.29], [7.44, 7.92, 5.45], [6.05, 4.76, 2.23], [9.77, 8.08, 2.95], [4.23, 3.81, 9.69], [3.65, 6.72, 7.86], [3.76, 1.87, 6.35], [6.0, 6.67, 10.03], [9.43, 5.62, 0.36]]}}, "density": {"method": "The volume that VASP's r²SCAN+rVV10 gave after the learned potential's quench.", "known_error": "It was 4% from the measured density (root mean square) in 45 oxide glasses and dense films.", "g_per_cm3": 5.19}, "thermal_conductivity": {"method": "Calculated by the harmonic theory of Allen and Feldman, in r²SCAN+rVV10 without spin, by our plane-wave PAW DFT code. That relaxed the cell's atoms again at its volume, to 0.003 eV/Å, and found its force constants by perturbation theory, at 500 eV and Γ. They were interpolated to 4×4×4 wavevectors, with the long-ranged forces of the Born charges. A mode's diffusivity sums its couplings to the others by the heat flux, and we gave that sum's delta function a Gaussian's standard deviation of 1.2 meV, which is four spacings of the lower half of the modes. The modes have Bose–Einstein statistics, and the structure is frozen at every temperature. Anharmonicity, the long free paths of sound waves, any electrons' heat and a film's interfaces are left out.", "known_error": "It usually reads low, and it failed its check on films. For about 55 bulk oxide glasses at room temperature, it gave a median 0.8 of the measured value, and 0.65 to 1.1 for eight in ten. About a quarter of those were measured as diffusivities, which we multiplied by our own heat capacities. For 19 oxide and nitride films the median was 0.8 too, but that range was 0.5 to 1.6, and it predicted the changes between one laboratory's films no better than assuming none. In–Zn and In–Ga–Zn oxides read 0.45 to 0.75, and no oxide of Hf or Zr could be checked. Other temperatures are nearly unchecked, and the cold values can be much lower still, as Si₃N₄'s was at 100 K.", "at_300_k_w_per_m_k": 1.06, "along_x_y_and_z_at_300_k_w_per_m_k": [1.03, 1.1, 1.06], "by_temperature_w_per_m_k": {"100 K": 0.479, "150 K": 0.7, "200 K": 0.862, "250 K": 0.978, "300 K": 1.06, "400 K": 1.17, "500 K": 1.23, "600 K": 1.26}}, "dielectric_response": {"method": "Perturbation theory in r²SCAN+rVV10 by our DFT code, on a shifted 2×2×2 mesh, with the ions' part from the harmonic modes at Γ. One soft mode can dominate that part in a cell.", "known_error": "These weren't themselves checked against measurements. In 356 oxide cells both constants were a median 2% above those of a method in VASP, whose static constant erred by about 25% against measured oxides. That one was 1.6 to 1.8 times too high for five of nine films with much La or Zr, and only 0.4 to 0.6 of the four highest measured constants, those of Nb₂O₅, SrTa₂O₆, LaLuO₃ and a bismuth borate.", "electronic_dielectric_constant": 5.22, "static_dielectric_constant": 28.2, "mean_born_charges_e": {"O": -2.63, "Ta": 6.67, "Ti": 5.12, "Zr": 5.45}}, "notes_on_the_results": {"remarks": ["1 of the 6 melts showed Bragg peaks at first, and ended amorphous only when cooled again, faster."]}, "run_times": ["r²SCAN+rVV10 relaxation, perturbation theory with a field and Allen–Feldman sums in our DFT code (98 atoms): 504 s on 16 vCPUs (AMD EPYC)."]}